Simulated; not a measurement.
{"formula": "K2Li3F5", "space_group": "Amm2", "property": "effective masses", "method": {"name": "r²SCAN without spin–orbit coupling or phonons, as the bare bands' conductivity masses, averaged over each edge's carriers at 300 K", "program": "The DFT code and BoltzTraP2 26.3.1", "known_error": "We have no test on bands as narrow as its holes', whose masses depend strongly on the functional, and whose real carriers often hop as small polarons, while in our tests the electrons' masses of 12 semiconductors were 8% off HSE06's."}, "notes": ["A carrier's mass is the harmonic mean over directions.", "The distance to the next band is the least at one k-point, among the states within 0.1 eV of the edge.", "Values are capped at 50 mₑ. A heavier mass is only rough, and the interpolation's noise can make it far too light.", "The remaining notes are on the crystal's structure and ground state.", "The gap of a halide in r²SCAN is typically 25 to 35% too narrow, by our tests."], "structure": {"cell": {"a": 3.517, "b": 3.928, "c": 18.874}, "sites": [["K", "2a", 0, 0, 0], ["K", "2b", 0.5, 0, 0.3598], ["Li", "2a", 0, 0, 0.1582], ["Li", "2a", 0, 0, 0.7566], ["Li", "2b", 0.5, 0, 0.604], ["F", "2a", 0, 0, 0.2542], ["F", "2a", 0, 0, 0.6523], ["F", "2a", 0, 0, 0.858], ["F", "2b", 0.5, 0, 0.112], ["F", "2b", 0.5, 0, 0.5008]], "relaxed_in": "r²SCAN", "starting_structure": "a calculated one from the Alexandria database"}, "values": {"electron_mass_mₑ": 0.75, "electron_masses_by_direction_mₑ": {"along b": 0.7, "along a": 0.72, "along c": 0.85}, "electron_density_of_states_mass_mₑ": 0.74, "effective_density_of_conduction_states_at_300_K_per_cm3": 1.6e+19, "conduction_bottom_at": "Γ", "distance_to_the_next_conduction_band_eV": 1.32, "hole_mass_mₑ": 9.2, "hole_masses_by_direction_mₑ": {"along b": 5.0, "along a": 8.8, "along c": "over 50"}, "hole_density_of_states_mass_mₑ": 15, "effective_density_of_valence_states_at_300_K_per_cm3": 1.5e+21, "valence_top_at": "Γ", "distance_to_the_next_valence_band_eV": 0.0}, "ground_state": {"method": "r²SCAN", "program": "dft", "energy_above_hull_meV_per_atom": 58, "magnetic_order": "none"}, "notes_on_the_results": {"notes": ["Holes, whose edge lies at Γ: 4.97 mₑ along b, 8.80 along a and 95 along c, with a harmonic mean of 9.22. Their density-of-states mass, with all bands and valleys, is 15.0 mₑ. At the edge's own wavevector, the next band lies 0.08 eV lower. Among the states within 0.1 eV of the edge, that vertical distance falls to zero."]}, "run_times": {"this_property": ["r²SCAN single point with band energies, 2 runs (10 atoms, 80 k-points): 21 s (bands at 85 k-points) and 24 s (bands at 96 k-points) on 4 vCPUs (Intel Xeon).", "r²SCAN single point with band energies, 3 runs (10 atoms, 80 k-points): from 12 s (bands at 284 k-points) to 14 s (bands at 320 k-points) on 16 vCPUs (Intel Xeon), summing to 39 s.", "BoltzTraP2, band interpolation and Boltzmann transport (10 atoms, 8 bands, 433 irreducible k-points): 11 s on 4 vCPUs (AMD EPYC).", "Together these used 14 vCPU-minutes."]}}